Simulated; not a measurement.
{"formula": "HfAs2O7", "space_group": "C2/c", "property": "spin–orbit splittings at the band edges", "method": {"name": "r²SCAN with spin–orbit coupling", "program": "dft", "known_error": "In our tests on 11 semiconductors with no atom heavier than tellurium, r²SCAN's split-off energies were typically 5% under the measured ones (in Carrier and Wei, arXiv:cond-mat/0403409), while its gaps are usually too narrow, and its spin splittings have had only one test against measurement (Sakano et al., arXiv:1205.3005)."}, "notes": ["The bands, and so the gap, were made self-consistent with spin–orbit coupling, with no atom moved.", "The crystal has an inversion, which with time reversal keeps every level twofold, so no band's spins are split.", "Coordinates of k are in the reciprocal axes of the conventional cell.", "The remaining notes are on the crystal's structure and ground state.", "The gap in r²SCAN is typically 20 to 30% too narrow, by our tests."], "structure": {"cell": {"a": 7.126, "b": 8.267, "c": 9.793, "beta": 103.17}, "sites": [["Hf", "4a", 0, 0, 0], ["As", "8f", 0.1895, 0.364, 0.2012], ["O", "4e", 0, 0.4667, 0.25], ["O", "8f", 0.1037, 0.1882, 0.1315], ["O", "8f", 0.1434, 0.16, 0.6505], ["O", "8f", 0.2411, 0.017, 0.9147]], "relaxed_in": "r²SCAN", "starting_structure": "a guess, made by putting other elements into another crystal's structure, and relaxing or resizing it with learned potentials"}, "values": {"r²SCAN_gap_without_the_coupling_eV": 4.74, "r²SCAN_gap_with_the_coupling_eV": 4.75, "valence_top_at": "near k = (0.08, 0.03, 0.19)", "conduction_bottom_at": "Γ", "valence_spin_splitting_meV": 0, "valence_spin_splitting_coefficient_α_eV_Å": 0, "conduction_spin_splitting_meV": 0, "conduction_spin_splitting_coefficient_α_eV_Å": 0}, "ground_state": {"method": "r²SCAN", "program": "dft", "energy_above_hull_meV_per_atom": 5, "magnetic_order": "none"}, "notes_on_the_results": {"notes": ["Without the coupling, neither edge is a threefold level that lies clear of the other bands, so no split-off energy is given.", "The remaining notes are on the crystal's structure and ground state.", "The crystal lies 5 meV per atom above another structure of this formula, one built by analogy with a form of TiAs₂O₇, in space group P2_1/c."]}, "run_times": {"this_property": ["r²SCAN+SOC single point with band energies (20 atoms, 45 k-points, with a search for the band edges over many further k-points): 28 s on 16 vCPUs (AMD EPYC)."]}}